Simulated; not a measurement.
{"formula": "C16H12N2", "space_group": "P2_1/c", "property": "band gap", "method": {"name": "HSE06, without phonons or spin–orbit coupling, but for the values that name the coupling", "program": "dft", "known_error": ""}, "structure": {"cell": {"a": 3.825, "b": 15.238, "c": 9.082, "beta": 100.8}, "sites": [["C", "4e", 0.0067, 0.0372, 0.2041], ["C", "4e", 0.0497, 0.6176, 0.7679], ["C", "4e", 0.0861, 0.0498, 0.8286], ["C", "4e", 0.243, 0.059, 0.3357], ["C", "4e", 0.2861, 0.5984, 0.9012], ["C", "4e", 0.351, 0.7418, 0.4765], ["C", "4e", 0.3809, 0.51, 0.9337], ["C", "4e", 0.4427, 0.664, 0.0086], ["H", "4e", 0.0283, 0.1849, 0.76], ["H", "4e", 0.0631, 0.7321, 0.4569], ["H", "4e", 0.1039, 0.5894, 0.3714], ["H", "4e", 0.2713, 0.0647, 0.9313], ["H", "4e", 0.4407, 0.7199, 0.3747], ["H", "4e", 0.4728, 0.7015, 0.571], ["N", "4e", 0.3354, 0.1453, 0.3672]], "relaxed_in": "r²SCAN+rVV10", "starting_structure": "a measured one from the Crystallography Open Database"}, "values": {"band_gap_eV": 2.95, "gap_type": "direct", "valence_top_at": "Γ", "conduction_bottom_at": "Γ", "least_direct_gap_eV": 2.95, "band_gap_with_spin_orbit_eV": 2.95}, "ground_state": {"method": "r²SCAN+rVV10", "program": "dft", "energy_above_hull_meV_per_atom": 139, "band_gap_eV": 2.42, "magnetic_order": "none"}, "notes_on_the_results": {"notes": ["Spin–orbit coupling doesn't change the gap in r²SCAN on this structure, and so is taken not to change HSE06's.", "The remaining notes are on the crystal's structure and ground state.", "Its volume ends 7% smaller than in the measured structure from which it began. The calculation leaves out thermal and zero-point expansion."]}, "run_times": {"this_property": ["HSE06 single point with band energies (60 atoms, 20 k-points, bands at 6 k-points): 22 s on 32 vCPUs (Intel Xeon).", "r²SCAN single point, 2 runs (60 atoms): 9 s (20 k-points) and 21 s (80 k-points) on 16 vCPUs (Intel Xeon).", "r²SCAN single point with band energies, 2 runs (60 atoms, 20 k-points): 16 s (bands at 21 k-points) and 23 s (bands at 58 k-points) on 16 vCPUs (Intel Xeon).", "r²SCAN+SOC single point with band energies (60 atoms, 20 k-points, with a search for the band edges over many further k-points): 20 s on 16 vCPUs (Intel Xeon).", "Together these used 35 vCPU-minutes.", "Of these, the runs added for a study of the band edges with spin–orbit coupling (methods run: r²SCAN, r²SCAN+SOC) used 24 vCPU-minutes.", "A calculation may also rest on runs that weren't added for it."]}}